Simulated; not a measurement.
{"formula": "PdCrGeO6", "space_group": "P4_2nm", "property": "magnetic ordering temperature, exchange couplings and magnons", "method": {"name": "r²SCAN fit to collinear orders' energies, with a classical Monte Carlo", "program": "The DFT code and UppASD 6.0.2", "known_error": "On insulators in our tests, it came within a quarter of the measured ordering temperature for 8 of 17, and was mostly too high."}, "notes": ["The couplings are from the energies of collinear orders, with the relaxed crystal held. 14 runs were made, in cells of up to 36 atoms. The k-meshes have 50 to 100 points.", "The magnons are from linear spin-wave theory without anisotropy.", "The Curie–Weiss temperature is much rougher than an ordering temperature, and can have the wrong sign where couplings compete.", "A coupling's neighbours are the number of such pairs that an atom of its first site has, on average.", "With the same couplings, quantum spins S would have mean-field and Curie–Weiss temperatures (S + 1)/S times as large as these classical ones.", "For Cr, Mn, Fe and Ni, r²SCAN's couplings are about 1.2 to 2.2 times too strong (judging by Alaei et al., arXiv:2504.15764). Classical spins order too low, which partly hides that in the temperature.", "The remaining notes are on the crystal's structure and ground state.", "r²SCAN can choose the wrong magnetic order, or give one to a crystal that really has none."], "caution": "The crystal's structure or ground state is in some doubt; see the notes after the results.", "structure": {"cell": {"a": 4.443, "c": 8.908}, "sites": [["Pd", "2a", 0, 0, 0], ["Cr", "2a", 0, 0, 0.3328], ["Ge", "2a", 0, 0, 0.6654], ["O", "4c", 0.1866, 0.1866, 0.501], ["O", "4c", 0.1985, 0.1985, 0.8261], ["O", "4c", 0.1998, 0.1998, 0.1729]], "relaxed_in": "r²SCAN", "starting_structure": "a calculated one from the Alexandria database"}, "values": {"neel_temperature_K": 24, "mean_field_temperature_K": 35, "curie_weiss_temperature_K": 24, "model_keeps_the_order": true, "magnon_bandwidth_meV": 18, "fastest_magnon_speed_km_per_s": 2.5, "slowest_magnon_speed_km_per_s": 0.96, "mean_spins_with_what_they_induce_μB": {"Cr": 2.0}, "chief_couplings": [{"pair": "Cr–Cr", "distance_Å": 5.45, "neighbours": 4, "spins": "parallel", "J_meV": 2.11}, {"pair": "Cr–Cr", "distance_Å": 5.45, "neighbours": 4, "spins": "opposed", "J_meV": -0.27}, {"pair": "Cr–Cr", "distance_Å": 6.28, "neighbours": 2, "spins": "parallel", "J_meV": -0.42}, {"pair": "Cr–Cr", "distance_Å": 8.91, "neighbours": 2, "spins": "opposed", "J_meV": -0.11}]}, "ground_state": {"method": "r²SCAN", "program": "dft", "energy_above_hull_meV_per_atom": 33, "magnetic_order": "antiferromagnetic"}, "notes_on_the_results": {"notes": ["They are fitted to E = −Σ J e·e over pairs of unit vectors, so a positive J favours parallel spins. There are 5 couplings, out to 8.9 Å, which take in those of longer bonds. Of the couplings, 1 is too small to tell from none, and taken as none. The fit has no separate term for 3 bonds within that reach. The fit misses the energies by 0.09 meV per spin, where those energies span 9.5 meV per spin.", "All of one atom's couplings add up to: Cr +8.93 meV. In such a sum each counts as positive where it favours this order. In the model, parallel spins lie 1.3 meV per spin above this order, with the structure held.", "In the model this order is stable against every small turn, so no spiral, canting or other order lies lower.", "The remaining notes are on the crystal's structure and ground state.", "Without a U, the gap in r²SCAN of a compound with moments on an open d shell can be several times too narrow."]}, "run_times": {"this_property": ["r²SCAN single point, 12 runs (36 atoms, spin-polarised): from 17 s (75 k-points) to 38 s (60 k-points) on 16 vCPUs (AMD EPYC), summing to 5.1 min.", "r²SCAN single point, 2 runs (18 atoms, 100 k-points, spin-polarised): 25 to 34 s each on 4 vCPUs (AMD EPYC).", "UppASD, classical Heisenberg Monte Carlo temperature scan with the model's ground state and spin waves (4 spins and 24 couplings per cell, supercells of some thousands of spins): 17 s on 16 vCPUs (Intel Xeon).", "Together these used 90 vCPU-minutes."]}}